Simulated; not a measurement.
{"film": "amorphous Ga–Zn oxide (Ga:Zn = 1:2)", "defect": "one added H", "method": "Plane-wave PAW DFT in VASP 6.6.1, with the potentials In_d, Ga_d_GW, Zn, O and H, at 450 eV, in a periodic amorphous cell of about 72 metal atoms, made self-consistent at the one k-point (¼, ¼, ¼). Each run begins with a rough one in PBEsol, which in a charged cell gives a BRMIX warning, as it starts from neutral atoms. Every run is a single point at a structure that r²SCAN relaxed in our DFT code, in a cell that a learned potential had quenched. A defect's structure is a minimum from a search about one site. It needn't be the lowest there, nor its charge the stable one. The cell has one defect for about 100 O, and a uniform background cancels any charge. Its O are matched to the perfect film's by the least movement, which also names any vacant site, and a distance from the defect is from the nearest of that site and its H. r²SCAN and LAK are meta-GGAs, and HSE06 is a screened hybrid. A shift is a core electron's binding energy, as XPS sees it, less its element's mean in the perfect cell. An initial-state shift has no hole, and is that of the depth of r²SCAN's 1s level, for the metals too. A shift with the hole comes from the cost in total energy of taking an electron from one atom's O 1s, In 3d, Ga 2p or Zn 2p shell and out of the cell, while the valence electrons relax, without spin, and the atoms and the other core electrons are held. That cost less the 1s level's depth is set against its mean over eight O, or two atoms of that metal, drawn at random from the perfect cell, and the difference is added to the initial-state shift. A defect's cell is aligned with the perfect one on the levels of the half of the atoms that lie furthest from the defect. The atoms described are any hydroxyl's O, the nearest metal to any H on metal and, where electrons are trapped, the nearby metal or pair of metals whose spheres gain most s electrons in r²SCAN. Beside an H, those must also match the metals that hold the electrons in our DFT code. If that leaves no O or no metal, the most changed one is added, which is that within 4 Å whose 1s level the defect moves most, up or down. In, Ga and Zn count as bonded to O within 2.65, 2.35 and 2.5 Å, and to H within 2.45, 2.2 and 2.25, and H to O within 1.3.", "film's_making": "The film is modelled by 7 cubic, periodic and stoichiometric cells of 156 atoms, with no surface and no hydrogen of their own. A learned potential cooled each from a melt, at 30 K/ps from 1,900 to 700 K, at no pressure. Most compositions were cooled more slowly, but those like this one then tend to crystallise. 1 more of this film's cells was dropped for beginning to crystallise. r²SCAN relaxed the cells to zero pressure, though a cube keeps a shear stress of about 1 GPa, and aged them: it put a vacancy (neutral, and +2) or a proton at each O, or a hydride beside each metal atom, relaxed, undid that and relaxed again, and kept any form that was over 0.04 eV lower with no O–O or metal–metal bond. A wider search can still find lower ones. A sputtered or ALD film isn't made so, and its structure may differ.", "known_errors": "An initial-state shift can have the wrong sign beside a defect: in our first 450 or so defects, r²SCAN's hole added 0.4 to 1.0 eV at a hydroxyl, and took 0.3 to 1.0 eV from a metal with trapped electrons, 0.2 ± 0.1 from a hydride's metal and 0.1 ± 0.2 from an O beside a vacancy. Beside a charged defect that was alone, with no free carriers, the shifts would be roughly 0.2 eV higher for each positive charge and lower for each negative one, which can be 100% of them, and that isn't added. The few drawn atoms leave the zero of the shifts with a hole unsure by about 0.04 eV, or 8% of a shift of 0.5 eV. In five defects' cells, a cutoff of 600 eV or four k-points moved r²SCAN's shifts by at most 0.01 eV, or 2% of their mean size. Between gases, such shifts were within about 5% of those of PySCF with all electrons, though each metal had only two or three gases. No larger cell was tried, and no second code has repeated a film.", "lab_check": "Against hydroxyls' measured O 1s shifts in eight crystalline hydroxides and oxyhydroxides, r²SCAN's were 14% (0.16 eV) off on average, mostly too small, which passes our bar of 25%. LAK's and HSE06's were 12% off. In amorphous InGaZnO₄, ZnGa₂O₄ and ZnAl₂O₄, seven separations of O 1s from a metal's line, less the same in that metal's own oxide, were 92% (0.23 eV) off in r²SCAN, which misses that bar, though the sources themselves scatter by 0.1 to 0.3 eV. The shifts of metal–metal bonds in GaSe and InSe had the right sign and were 33% too small, but are too few for a test. No shift at a vacancy or a hydride was checked.", "series": "XPS shifts: added H atoms in amorphous Ga–Zn oxide (Ga:Zn = 1:2)", "cell": {"name": "cell 6, site 99", "atoms_with_no_defect": "Ga24 Zn48 O84", "side_Å": 12.54, "film's_density_g/cm³": 5.14}, "charge": "−1", "hydrogen_is": "a hydroxyl", "atoms_within_4_Å_of_the_defect_or_described_below,_by_their_numbers_in_this_cell,_xyz_in_Å": "H 156: 0.00 0.00 0.00; O 130: 0.00 0.79 0.61; O 99: -0.31 -0.96 -1.34; Zn 24: -0.05 2.34 -0.74; Ga 9: -1.77 0.37 1.71; Zn 70: 1.49 0.91 1.93; O 127: -2.65 -0.13 0.00; Ga 14: 0.92 -0.27 -2.53; Zn 65: -2.12 -0.19 -1.87; O 134: 0.35 1.50 -2.52; Ga 18: -0.37 -2.77 -0.99; O 88: -1.22 -1.45 2.28; O 75: 2.63 -0.47 -1.86; O 90: 1.31 -3.19 -0.33; Zn 28: 0.60 -1.92 2.87; O 121: 2.12 -0.71 2.74; O 136: 3.00 1.65 0.94; Ga 16: 3.51 0.88 -0.85; O 82: -1.90 2.97 -1.27; O 145: -1.96 -3.26 -0.20; O 151: 0.72 3.82 0.20", "about_this_form": ["In r²SCAN this form's highest filled level lies over the conduction edge or within 0.3 eV of it, so in a larger cell the band may take its electrons.", "Its H is bonded as at charge +1, and metals nearby trap the two further electrons. Except in Ga-rich films with no In, such forms nearly always lie over their site's form at +1 in HSE06, even with the Fermi level at the conduction edge."], "atoms": [{"line": "O 1s of atom 130", "is": "a hydroxyl's O", "neighbours_(and_how_many_O_each_metal_has)": "Zn at 2.00 Å (4 O), Zn at 2.06 Å (4 O), Ga at 2.12 Å (3 O); H at 0.996 Å", "from_the_defect_Å": 1.0, "in_the_perfect_film": "Ga at 1.79 Å (4 O), Zn at 1.92 Å (4 O), Zn at 1.96 Å (4 O)", "moved_from_there_Å": 0.28, "initial-state_shift_in_r²SCAN_eV": 0.63, "of_which_the_change_from_the_perfect_film_eV": 1.0, "shift_with_the_hole_eV": {"r²SCAN": 0.95, "LAK": 1.03, "HSE06": 0.89}}, {"line": "Ga 2p of atom 9", "is": "a metal with a share of the trapped electrons", "neighbours": "O at 1.98, 1.98 and 2.12 Å; nearest metal Ga at 3.11 Å", "from_the_defect_Å": 2.49, "in_the_perfect_film": "O at 1.79, 1.82, 1.83 and 1.99 Å; nearest metal Zn at 2.94 Å", "moved_from_there_Å": 1.52, "s_electrons_gained_in_r²SCAN": 0.26, "initial-state_shift_in_r²SCAN_eV": -0.47, "of_which_the_change_from_the_perfect_film_eV": -0.71, "shift_with_the_hole_eV": {"r²SCAN": -1.11, "LAK": -1.07, "HSE06": -1.25}}], "other_atoms_within_4_Å": {"columns": "the atom (and its neighbours), its distance from the defect in Å, its initial-state shift in r²SCAN, and the change in that from the perfect film, in eV", "rows": ["O 99 (Ga2Zn, was Ga3Zn) 1.68 0.11 -0.68", "Zn 24 (4 O) 2.46 0.01 0.33", "Zn 70 (4 O) 2.60 -0.25 0.26", "O 127 (Ga2Zn) 2.65 -0.31 -0.61", "Ga 14 (4 O) 2.71 -0.07 -0.23", "Zn 65 (4 O) 2.83 0.14 -0.41", "O 134 (GaZn2) 2.95 -0.01 -0.03", "Ga 18 (4 O) 2.96 -0.04 -0.23", "O 88 (Ga2Zn) 2.97 -0.24 -0.69", "O 75 (Ga2Zn) 3.25 0.20 -0.07", "O 90 (Ga2Zn) 3.46 0.11 -0.06", "Zn 28 (4 O) 3.50 -0.50 -0.10", "O 121 (GaZn2) 3.54 -0.49 -0.05", "O 136 (GaZn3) 3.55 -0.13 0.01", "Ga 16 (5 O) 3.71 0.06 0.00", "O 82 (Ga2Zn) 3.74 0.25 0.03", "O 145 (Ga2Zn) 3.81 0.12 -0.18", "O 151 (GaZn2) 3.89 -0.37 0.10"]}, "initial-state_shifts_in_r²SCAN_of_the_cell's_83_O_other_than_a_hydroxyl's": {"mean_change_from_the_perfect_film_of_the_11_within_4_Å_eV": -0.2, "greatest_eV": {"here": 0.84, "at_the_same_sites_in_the_perfect_film": 0.89}, "number_over_+0.8_eV": {"here": 1, "at_the_same_sites_in_the_perfect_film": 1}}, "rough_addition_to_the_shifts_beside_the_defect_if_it_were_alone,_with_no_background_or_free_carriers,_as_a_point_charge_in_the_film's_calculated_static_permittivity_eV": -0.25, "mean_seconds_for_one_hole_on_16_vCPUs,_with_the_last_two_starting_from_r²SCAN's_orbitals": {"the start in PBEsol": 232, "r²SCAN": 374, "LAK": 392, "HSE06": 2604}, "run_times": ["r²SCAN ground state, with core levels and field gradients, in VASP, 2 runs (156 to 157 atoms): 522 to 621 s each on 16 vCPUs (AMD EPYC).", "single points with a core hole in r²SCAN, then LAK, then HSE06, in VASP, 2 runs (157 atoms): 3,555 to 3,651 s each on 16 vCPUs (Intel Xeon).", "LAK ground state, with core levels and field gradients, in VASP (157 atoms): 499 s on 16 vCPUs (Intel Xeon).", "HSE06 ground state, with core levels and field gradients, in VASP (157 atoms): 2,242 s on 16 vCPUs (Intel Xeon)."]}